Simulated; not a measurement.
{"fragment": "CNH", "formula": "CHN", "face": "Pt(111)", "about": "Part of a network of reactions for the thermal atomic layer deposition of Pt on itself. The slab was cut from the crystal at rev-vdW-DF2's lattice (a = 3.954 Å), and is 6.8 Å thick, with its lowest 50% of atoms held. In rev-vdW-DF2's tests of this slab with Cl, CO and an adatom, a finer k-mesh than the energies' moved an energy of adsorption by up to 0.02 eV (1.5%), a wider cell (where the site was the same) by 0.03 eV (1.7%), and more held layers by 0.04 eV (2.7%), where the percentages are of those energies' mean size.", "method": "Plane-wave PAW DFT. rev-vdW-DF2 made the structures and vibrations, from starts that learned potentials proposed, and r²SCAN+rVV10, optB88-vdW and RPBE are single points on those structures. optB88-vdW is close kin to rev-vdW-DF2, so their agreement shows little, and RPBE has no dispersion, so it binds large fragments too weakly. A star marks what is adsorbed. Each fragment is alone in its cell on a clean face, where a film that grows is crowded and rough. Energies are electronic, with no zero-point energy unless they say so. The slab is Pt76, with its lowest 38 atoms held, in a cell of 1.29 nm² by 25 Å, with a dipole correction. Its k-mesh is 2×2 shifted for structures and 3×3 shifted for energies, which are extrapolated from a Gaussian smearing of 0.2 eV. Each energy had a search for lower electronic states. rev-vdW-DF2's also tested for a magnet, and the other methods have spin only where it found one. Free molecules and solids were relaxed in rev-vdW-DF2 too, in cells and meshes of their own, and each method has one cutoff for them and the slab. Atoms count as bonded within 1.22 times the sum of their covalent radii plus 0.1 Å, and hollows of different stacking aren't told apart. Wavenumbers are with the slab held still, so by the reduced mass the stretch of a bond to one of its atoms is too low, by up to about half where that atom is much the lighter.", "search": "The learned potential PET-MAD relaxed 40 starts, which were made by docking it at random sites. It then tried 16 changes to the lowest. Another learned potential relaxed 96 more starts. DFT relaxed 5 of the proposed structures.", "known_errors": ["Against 9 binding energies of H, O and small molecules on Ru, Rh and Ir, derived from measurements, the mean absolute error was 0.33 eV (29% of the mean size) in rev-vdW-DF2, 0.49 (43%) in r²SCAN+rVV10, 0.33 (29%) in optB88-vdW and 0.29 (25%) in RPBE. In rev-vdW-DF2, all of them were too strong. RPBE's error is mostly that of NH₃ and two alkanes, which it binds too weakly or not at all. In rev-vdW-DF2, 7 differences between them of over 0.2 eV (0.61 on average) were 25% off, and 100% had the right sign. So rev-vdW-DF2 missed our pass mark (0.2 eV and 25%, with differences under 50% off and 85% right in sign). Trends between faces are barely tested. No measured case had a halogen, a precursor or a large ligand, or was on Mo or a compound.", "A random 75 early fragments were searched again, about three times as hard and from another seed. In rev-vdW-DF2 that found a state over 0.1 eV lower (3% of a mean formation energy) in 6 of them, by at most 0.8 eV. The larger ones among them had had about 50 to 65 starts on PET-MAD, where later ones have 112."], "formation_energy_eV": {"reaction": "CH4(g) + NH3(g) → CNH* + 3 H2(g)", "rev-vdW-DF2": 1.62, "r²SCAN+rVV10": 1.76, "optB88-vdW": 1.62, "RPBE": 2.22, "range": "0.60 eV, 33% of their mean size (0.14 eV without RPBE)", "signs": "agree"}, "in_rev-vdW-DF2": {"bonded": "C to 3 Pt", "bonds_to_the_slab_Å": {"C1–Pt(s)": [2.04, 2.07, 2.2]}, "own_bonds_Å": {"C1–N2": 1.24, "N2–H3": 1.02}, "bader_charge_e": -0.13, "bader_charges_e": {"C1": 0.59, "N2": -1.15, "H3": 0.44}, "work_function_eV": {"clean": 5.95, "with_it": 5.69}, "d_band_centre_of_the_bonded_atoms_when_clean_eV": -2.18, "largest_move_of_a_slab_atom_Å": 0.12, "wavenumbers_cm-1": "124 177 207 230 349 385 743 1641 3443", "poses_and_their_eV_above_it_on_the_structures_mesh": [["C to 3 Pt", 0.0], ["C to 2 Pt", 0.02], ["C to 3 Pt", 0.06], ["C to 3 Pt; N to 1 Pt", 0.09], ["C to 1 Pt", 0.14]], "structure_Å": "C1 0.00 0.00 1.39; N2 -0.03 0.12 2.63; H3 -0.74 -0.28 3.24; Pt(s) -0.73 -1.45 0.10; Pt(s) -1.06 1.40 0.08; Pt(s) 1.57 0.26 0.11"}, "run_times": ["a search for a fragment's poses with the learned potential PET-MAD (79 atoms): 104 s on 16 vCPUs (Intel Xeon).", "relaxations with a learned potential, and not DFT (79 atoms): 14 s on one shared H100.", "rev-vdW-DF2 relaxation of a slab, 6 runs (76 to 79 atoms): 85 to 260 s each on 16 vCPUs (AMD EPYC, Intel Xeon).", "rev-vdW-DF2 single point on a slab, with a search for lower electronic states, 4 runs (76 to 79 atoms): 26 to 913 s each on 16 vCPUs (AMD EPYC, Intel Xeon).", "r²SCAN+rVV10 single point on a slab, with a search for lower electronic states, 2 runs (76 to 79 atoms): 201 to 298 s each on 16 vCPUs (AMD EPYC).", "optB88-vdW single point on a slab, with a search for lower electronic states, 2 runs (76 to 79 atoms): 106 to 199 s each on 16 vCPUs (AMD EPYC).", "RPBE single point on a slab, with a search for lower electronic states, 2 runs (76 to 79 atoms): 87 to 88 s each on 16 vCPUs (AMD EPYC, Intel Xeon).", "rev-vdW-DF2 force constants of an adsorbate by finite differences in the DFT code (79 atoms): 408 s on 16 vCPUs (AMD EPYC)."]}